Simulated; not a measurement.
{"what": "the Sb 3d, O 1s and Ge 2p XPS lines at a defect", "defect": "a dangling bond on Si, backed by two Ge and one O", "passivant": "Sb in place of the Si", "place": "0.4 Å into the Si₀.₇₅Ge₀.₂₅ from interface 4, the lower (001) face of Si₀.₇₅Ge₀.₂₅ under SiO₂", "stack": "HfO₂/SiO₂ on Si₀.₇₅Ge₀.₂₅(001)", "series": ["XPS lines: one dangling bond's passivants (at H114, a dangling bond on Si, backed by two Ge and one O) in a stack of HfO₂/SiO₂ on Si₀.₇₅Ge₀.₂₅(001), by the passivant", "XPS lines: Sb in place of the Si on the dangling bonds in a stack of HfO₂/SiO₂ on Si₀.₇₅Ge₀.₂₅(001)"], "model": "The clean cell has 289 atoms and is 10.9 × 10.9 Å in the plane. It repeats 16 Å of Si₀.₇₅Ge₀.₂₅, 6 Å of amorphous SiO₂, 10 Å of amorphous HfO₂ and 6 Å of amorphous SiO₂, with no vacuum. The cell is a periodic stack of 16 Å of Si₀.₇₅Ge₀.₂₅(001), at Si's r²SCAN lattice in the plane, and 10 Å of amorphous HfO₂, of about 9.5 g/cm³, with 6 Å of amorphous SiO₂ between them on each side. The alloy is ordered, and its outermost plane on each face is all Si. The channel's two faces have 24 Si–O and 4 Si–H bonds, and 2 Si–Si between their own atoms. The film has just enough oxygen to close every shell. The learned potentials NEP89 and PET-MAD melted the film and cooled it over about 160 ps, with restraints that kept the faces' chosen bonds, the layers and a small dipole, and kept it from crystallising. It was chosen from several such quenches for a clean gap and a weak field in the channel, in r²SCAN, as HfO₂/SiO₂ on Si(001), whose elements were then changed. r²SCAN made and undid 12 defects in it, to let it settle, and relaxed its atoms and its period. A real interface has many local structures, and this is only one model.", "method": "XPS binding energies by ΔSCF in VASP 6.6.1, with plane waves to 420 eV and PAW potentials, in the screened hybrid HSE06, the meta-GGA r²SCAN and the GGA PBEsol, each self-consistent. A binding energy is the total energy with one core electron taken from one atom, less the ground state's, with the atoms held. The valence electrons relax about the hole. The hole is spherical and has no spin, and the other core electrons are frozen, so there are no multiplets, spin–orbit splittings, satellites or widths. The structures were relaxed beforehand in our DFT code's HSE06. The runs have the one k-point (¼, ¼, ¼). The electron leaves the cell, and the hole's periodic images are removed by this study's own solution of Komsa and Pasquarello's model, with the layers' calculated optical permittivities. That leaves a lone hole at its nearest interface, with the thick layer on each side going on for ever, and with any layer of under 8.5 Å between them as it is. No layer has free carriers. The defect has the lowest form that a search found near its site, from starts that were built by rule or proposed by learned potentials. It's named as it was built, and its bonds show what it became. Only a few of the added and near atoms have a hole. Most near ones were picked for a bond to an added atom or for the largest change of their potential in our DFT code, so they aren't typical. Each charge has the spin that a search for lower electronic states found in our DFT code, and keeps it with the hole. Of the charges that stayed at the defect, those given are up to three that HSE06 has lowest as the Fermi level crosses the gap of Si₀.₇₅Ge₀.₂₅, with the one at its top, and the neutral one of a bare O vacancy. None under −4 was tried, and those over +4 only for some impurities and added protons. The defect's own images are removed by that model too, with static permittivities, and its cell is lined up with the clean stack at the far atoms. The PAW files are Ge_d_GW, H, Hf_sv_GW, O, Sb_d_GW and Si_GW. VASP's warning from BRMIX comes once, as a charged cell's run starts from neutral atoms' densities, and is harmless there. Where mixing didn't settle, a run went on by direct minimisation, and any error from FEXCP is that first try's.", "known_errors": "Against measurements, this study's HSE06 values (r²SCAN's at metals) were off on average by 0.32 eV (28.4%) in 55 shifts of atoms at interfaces or defects (with the right sign in 50 of the 51 of 0.3 eV or more), 0.33 eV (12.1%) in 16 shifts between layers (with the right sign in 16 of the 16 of 0.3 eV or more) and 0.42 eV (42% of a typical shift of 1 eV) in 38 lines counted from another element's or from a metal's Fermi level. Our marks are 25% with nine right signs in ten for each of the first two groups, and 0.5 eV for the third. By those, the first misses. Without GeO₂'s values, whose miss led us to change Ge's PAW file, the first group was 0.29 eV (26.6%) off, and the first misses. 49 more measured values have no calculated one. A measured peak's assignment to a bonding is itself often inferred, and some were measured on another shell, as Ga's and Ge's 3d. Of the shifts in the first two groups, O's 12 were 0.50 eV (32.1%) off; Ge's 5 were 0.70 eV (39%) off, too small. As a test of the frozen core, HSE06's shifts between gas molecules were set against all-electron ΔSCF in PySCF: Sb 3d was, in one shift, 0.10 eV (3%) too large; O 1s was, on average over 15 shifts, 0.02 eV (1%) off; Ge 2p was, on average over 4 shifts, 0.04 eV (1%) too large. In r²SCAN, a cell of twice the area moved six shifts in three clean stacks by up to 0.04 eV (4% of a shift of 1 eV), and a 4 × 4 mesh of k-points by up to 0.01. A shift between two layers includes this model's interface dipole. Its error can only be judged from the band offsets, which have the functional's own error too. In our DFT code's HSE06 its barrier for holes from amorphous HfO₂ into amorphous SiO₂, as a mean over its interfaces, is 0.54 eV (53%) under the median of 2 laboratories' measurements. Over this study's defects the size checks average 0.02, 0.03 and 0.07 eV at charges 0, ±1 and ±2 (about 9, 3 and 6% of the initial-state changes), though far-reaching forms have none. At ±3 and ±4, where few have one, the correction for the defect's images averages 0.4 eV (25%). No higher charge has one, so those are the least sure. ", "notes": ["A hole and its periodic images can pull an empty level under the filled ones, and the lowest state then has electrons in that level, which sudden photoemission need not put there. Where that happened or was likely, or the run didn't settle, the value is instead that of the state which direct minimisation reaches from the ground state's orbitals, with no empty bands, of which VASP warns. That is so in r²SCAN and PBEsol for O212 in the clean stack, O247 in the clean stack and O142 in the clean stack."], "conventions": "A shift is positive where the binding energy is higher, and counts from a layer's mean line in the clean stack: O 1s from that of the amorphous SiO₂ between interfaces 1 and 2 and Ge 2p from that of the Si₀.₇₅Ge₀.₂₅. A mean line is that of the layer's regular inner atoms, with their mean initial state and the mean screening of up to three of them. A shift's initial-state part is that of the core's Kohn–Sham level in the ground state, and its final-state part is the rest, which comes from how the hole is screened. Each binding energy is calculated as a difference from the same line in a gas, and put on an absolute scale by the measured O 1s at 539.9 eV in H₂O (as given in Huang, J. Chem. Theory Comput., 20, 7990, 2024). A shift uses no measured value. The valence edge of Si₀.₇₅Ge₀.₂₅ is its bulk's, at the layer's middle in the clean stack, in each functional's own bands, and a crystal's includes spin–orbit coupling. Its distance from this cell's last filled level is our DFT code's, with r²SCAN's for PBEsol. A measurement from the Fermi level is higher by that level's height over the edge. An IAO charge is an atom's charge in our DFT code's intrinsic atomic orbitals, in HSE06, without the hole. Atoms keep their numbers in the clean stack. A depth counts from the plane that divides two layers, which an interface's own atoms can lie on either side of. Interface 1 is the upper (001) face of Si₀.₇₅Ge₀.₂₅ under SiO₂. Interface 2 is the first interface of SiO₂ with HfO₂. Interface 3 is the second interface of SiO₂ with HfO₂. Interface 4 is the lower (001) face of Si₀.₇₅Ge₀.₂₅ under SiO₂. Added atoms follow the last. A change is an atom's binding energy with the defect, less its own in the clean stack. Places in Å count from the defect's centre, with z across the layers.", "mean_lines_of_the_clean_stack": [{"line": "Ge 2p", "layer": "Si₀.₇₅Ge₀.₂₅", "inner_atoms": 16, "of_which_a_hole_counts_in_the_mean": 1, "shift_eV": "the zero", "Ge 2p binding energy from the valence edge of Si₀.₇₅Ge₀.₂₅, less that of gaseous GeH₄ from the vacuum, eV": {"HSE06": -7.98, "r²SCAN": -7.84, "PBEsol": -7.61}, "standard_deviation_of_their_initial_state_shifts_in_PBEsol_eV": 0.04, "slope_of_the_layer's_initial_state_shifts_along_z_in_PBEsol_eV_per_nm": 0.04, "part of the line that is screening by the other layers, in the continuum model, eV": 0.02}, {"line": "O 1s", "layer": "amorphous SiO₂ between interfaces 1 and 2", "inner_atoms": 14, "of_which_a_hole_counts_in_the_mean": 3, "shift_eV": "the zero", "O 1s binding energy from the valence edge of Si₀.₇₅Ge₀.₂₅, eV": {"HSE06": 532.23, "r²SCAN": 532.53, "PBEsol": 532.67}, "standard_deviation_of_their_initial_state_shifts_in_PBEsol_eV": 0.16, "slope_of_the_layer's_initial_state_shifts_along_z_in_PBEsol_eV_per_nm": -0.34, "part of the line that is screening by the other layers, in the continuum model, eV": -0.55}, {"line": "O 1s", "layer": "amorphous HfO₂", "inner_atoms": 27, "of_which_a_hole_counts_in_the_mean": 3, "shift_eV": {"HSE06": -1.34, "r²SCAN": -1.39, "PBEsol": -1.31}, "O 1s binding energy from the valence edge of Si₀.₇₅Ge₀.₂₅, eV": {"HSE06": 530.89, "r²SCAN": 531.14, "PBEsol": 531.36}, "standard_deviation_of_their_initial_state_shifts_in_PBEsol_eV": 0.23, "slope_of_the_layer's_initial_state_shifts_along_z_in_PBEsol_eV_per_nm": 0.02, "part of the line that is screening by the other layers, in the continuum model, eV": 0.01}, {"line": "O 1s", "layer": "amorphous SiO₂ between interfaces 3 and 4", "inner_atoms": 16, "of_which_a_hole_counts_in_the_mean": 3, "shift_eV": {"HSE06": 0.05, "r²SCAN": 0.04, "PBEsol": 0.03}, "O 1s binding energy from the valence edge of Si₀.₇₅Ge₀.₂₅, eV": {"HSE06": 532.28, "r²SCAN": 532.57, "PBEsol": 532.7}, "standard_deviation_of_their_initial_state_shifts_in_PBEsol_eV": 0.33, "slope_of_the_layer's_initial_state_shifts_along_z_in_PBEsol_eV_per_nm": -0.11, "part of the line that is screening by the other layers, in the continuum model, eV": -0.55}], "the_same_atoms_in_the_clean_stack": [{"atom": "O110", "place": "0.1 Å into the amorphous SiO₂ from interface 4", "bonds_angstrom": {"Si4": 1.632, "Si3": 1.632}, "bond_angles_degrees": [145], "iao_charge": -0.9, "O 1s shift, eV": {"HSE06": -1.19, "r²SCAN": -1.17, "PBEsol": -1.14}, "parts_of_PBEsol's_shift_eV": {"initial_state": -0.15, "final_state": -0.99}}, {"atom": "Ge15", "place": "1.8 Å into the Si₀.₇₅Ge₀.₂₅ from interface 4", "bonds_angstrom": {"Si7": 2.359, "Si4": 2.364, "Si20": 2.377, "Ge23": 2.428}, "iao_charge": -0.21, "Ge 2p shift, eV": {"HSE06": -0.08, "r²SCAN": -0.08, "PBEsol": -0.07}, "parts_of_PBEsol's_shift_eV": {"initial_state": -0.14, "final_state": 0.07}}], "with_the_defect": [{"charge": "0", "net_spin_moment_mu_B": 0, "Fermi levels at which our DFT code's HSE06 has it lowest of the charges that stayed at the defect, in eV over the valence edge of Si₀.₇₅Ge₀.₂₅ where that layer comes nearest, in a gap of 0.91 eV": [0.0, 0.91], "place": "at interface 4", "new_bonds_angstrom": {"Ge10–Sb290": 2.63, "Ge15–Sb290": 2.63, "O110–Sb290": 1.96}, "atoms_with_a_hole": [{"atom": "Sb290", "which": "added", "place": "at interface 4", "bonds_angstrom": {"O110": 1.964, "Ge10": 2.627, "Ge15": 2.633}, "bond_angles_degrees": [85, 94, 96], "iao_charge": 0.64, "Sb 3d binding energy from the valence edge of Si₀.₇₅Ge₀.₂₅, less that of gaseous SbH₃ from the vacuum, eV": {"HSE06": -7.01, "r²SCAN": -6.83, "PBEsol": -6.73}}, {"atom": "O110", "which": "bonded to the added Sb", "place": "0.1 Å into the amorphous SiO₂ from interface 4", "bonds_angstrom": {"Si3": 1.61, "Sb290": 1.964}, "bond_angles_degrees": [151], "iao_charge": -0.92, "O 1s shift, eV": {"HSE06": -2.04, "r²SCAN": -2.03, "PBEsol": -1.93}, "parts_of_PBEsol's_shift_eV": {"initial_state": -0.52, "final_state": -1.41}, "change_eV": {"HSE06": -0.85, "r²SCAN": -0.85, "PBEsol": -0.8}, "parts_of_PBEsol's_change_eV": {"initial_state": -0.36, "final_state": -0.44}}, {"atom": "Ge15", "which": "bonded to the added Sb", "place": "1.8 Å into the Si₀.₇₅Ge₀.₂₅ from interface 4", "bonds_angstrom": {"Si7": 2.357, "Si20": 2.375, "Ge23": 2.436, "Sb290": 2.633}, "iao_charge": -0.19, "Ge 2p shift, eV": {"HSE06": -0.01, "r²SCAN": -0.02, "PBEsol": -0.01}, "parts_of_PBEsol's_shift_eV": {"initial_state": -0.04, "final_state": 0.03}, "change_eV": {"HSE06": 0.06, "r²SCAN": 0.06, "PBEsol": 0.05}, "parts_of_PBEsol's_change_eV": {"initial_state": 0.1, "final_state": -0.05}}], "near_atoms_angstrom": {"Sb290": [0.0, 0.0, 0.0], "O110": [-1.54, -1.22, -0.08], "Ge10": [-1.45, 1.36, 1.72], "Ge15": [1.3, -1.44, 1.79], "Si3": [-2.32, -2.53, 0.43], "O115": [2.75, 2.43, -0.78], "O155": [-1.92, -1.65, -3.04], "Si7": [2.92, -2.63, 0.57], "O152": [0.85, 3.22, -2.35], "Si1": [-2.69, 3.04, 0.5], "Si18": [0.01, 2.68, 3.11], "Ge23": [2.73, 0.02, 3.12], "Si19": [-2.77, -0.1, 3.11], "O117": [2.52, -3.25, -0.89], "O108": [4.01, -1.46, 0.3], "Si20": [0.02, -2.79, 3.26], "O109": [-1.44, 4.05, 0.25]}, "PBEsol's initial-state changes of the near atoms' lines, with no hole, eV": {"O110 1s": -0.36, "Ge10 2p": 0.09, "Ge15 2p": 0.1, "Si3 2p": -0.22, "O115 1s": 0.06, "O155 1s": 0.0, "Si7 2p": -0.03, "O152 1s": 0.02, "Si1 2p": -0.03, "Si18 2p": -0.02, "Ge23 2p": 0.01, "Si19 2p": 0.02, "O117 1s": 0.01, "O108 1s": 0.0, "Si20 2p": 0.02, "O109 1s": 0.0}}], "agreement_of_the_functionals_on_the_changes": {"margin": 0.1, "all methods": {"on_each_atom's_sign": {"agree": 1, "disagree": 0, "too_close_to_tell": 1}, "on_each_pair's_order": {"agree": 1, "disagree": 0}}, "r²SCAN against HSE06": {"on_each_atom's_sign": {"agree": 1, "disagree": 0, "too_close_to_tell": 1}, "on_each_pair's_order": {"agree": 1, "disagree": 0}, "mean_difference": 0.0, "mean_absolute_difference_as_percent_of_the_mean_size": 0.0, "mean_absolute_difference_in_changes_between_atoms_as_percent_of_their_mean_size": 0.0}, "PBEsol against HSE06": {"on_each_atom's_sign": {"agree": 1, "disagree": 0, "too_close_to_tell": 1}, "on_each_pair's_order": {"agree": 1, "disagree": 0}, "mean_difference": 0.02, "mean_absolute_difference_as_percent_of_the_mean_size": 6.6, "mean_absolute_difference_in_changes_between_atoms_as_percent_of_their_mean_size": 6.6}}, "median minutes for one hole on 32 CPUs, with each functional starting from the last one's orbitals": {"PBEsol": 9.5, "r²SCAN": 13.1, "HSE06": 83.7}, "run_times": ["single points of the ground state in VASP, in PBEsol, then r²SCAN, then HSE06, 2 runs (288 to 289 atoms): 5,301 to 16,441 s each on 32 vCPUs (AMD EPYC).", "single points with a core hole in VASP, in PBEsol, then r²SCAN, then HSE06, 15 runs (288 to 289 atoms): 3,766 to 10,759 s each on 32 vCPUs (AMD EPYC, Intel Xeon).", "single points with a core hole and no empty bands in VASP, from PBEsol's ground state, in PBEsol, then r²SCAN, 3 runs (289 atoms): 1,570 to 3,064 s each on 32 vCPUs (AMD EPYC, Intel Xeon)."]}